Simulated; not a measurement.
{"formula": "Pd4Au3Ge", "space_group": "I4/mmm", "property": "Mössbauer parameters", "of": {"nucleus": "197Au"}, "method": {"name": "r²SCAN", "program": "dft", "known_error": "Those of linear gold(I) were 11 to 38% too small, and those of square-planar gold(III) up to 1.9 mm/s off, most of all where the measured one is near zero."}, "notes": ["Spin–orbit coupling is left out, which can move the gradients at and beside Au. In our tests it moved some heavy elements' by next to nothing, and Bi's in Bi₂Se₃ by over half."], "caution": "Some of these results are doubtful; see the notes after them.", "values": {"sites": {"Au1": {"isomer_shift_mm_per_s": null, "quadrupole_splitting_mm_per_s": -1.22, "Vzz_1e21_V_per_m2": -11.5, "asymmetry": 0, "Vzz_axis": "along c"}, "Au2": {"isomer_shift_mm_per_s": null, "quadrupole_splitting_mm_per_s": 0.2, "Vzz_1e21_V_per_m2": 1.9, "asymmetry": 0, "Vzz_axis": "along c"}}}, "structure": {"cell": {"a": 4.213, "c": 14.319}, "sites": [["Pd", "8g", 0, 0.5, 0.1174], ["Au", "2a", 0, 0, 0], ["Au", "4e", 0, 0, 0.249], ["Ge", "2b", 0, 0, 0.5]], "relaxed_in": "r²SCAN", "starting_structure": "a calculated one from the Alexandria database"}, "ground_state": {"method": "r²SCAN", "program": "dft", "energy_above_hull_meV_per_atom": 70, "magnetic_order": "none"}, "notes_on_the_results": {"notes": ["The parameters are for atoms at rest. Velocities are for the γ ray of 77.3 keV. The splitting has the sign of eQVzz, for the ground level's tabulated quadrupole moment Q of +547 mb (Stone, IAEA, INDC(NDS)-0833, 2021). A site's number counts its element's sites in the structure's order.", "At Au1 the isomer shift comes out as +1.01 mm/s.", "At Au2 the isomer shift comes out as +0.24 mm/s.", "At Au2, a coarser mesh of k-points changes the quadrupole splitting by 0.01 mm/s.", "By Löwdin's projections in the DFT code, Au1's d orbitals hold 9.69 electrons, and dxy + dx²−y² − (dxz + dyz)/2 − dz² is −0.03, with z along the axis of Vzz; Au2's d orbitals hold 9.76 electrons, and dxy + dx²−y² − (dxz + dyz)/2 − dz² is +0.01, with z along the axis of Vzz. These counts move charge from anions to cations, so they compare only between sites with like neighbours, and to about 0.03 electron. A positive imbalance makes Vzz more positive, but uneven p orbitals, which aren't counted, often outweigh it.", "The isomer shift is against a source in Pt, from the density at the nucleus by a straight line that is fitted to the measured shifts of 12 sites. It misses those by nearly a fifth of their range, so the shift isn't given as a value."]}, "run_times": {"this_property": ["r²SCAN single point with electric field gradients (8 atoms, 3,087 k-points): 1.7 min on 4 vCPUs (Intel Xeon).", "r²SCAN single point with electric field gradients on a coarser k-mesh as a check (8 atoms, 1,728 k-points): 37 s on 4 vCPUs (Intel Xeon).", "r²SCAN single point (8 atoms, 800 k-points): 22 s on 4 vCPUs (AMD EPYC).", "Together these used 11 vCPU-minutes."]}}